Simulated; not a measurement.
{"formula": "LaNi2Si", "space_group": "P6_3/mmc", "property": "Bader charges", "method": {"name": "r²SCAN, with Bader's analysis of the density", "program": "our DFT code", "known_error": "In our tests on over 100 crystals, our DFT code's and VASP's mean charges of an element differed by 0.01 e in the median, and by about 0.3 e at most, in perchlorates, where our DFT code's match a calculation with all the electrons."}, "notes": ["A Bader charge is not an oxidation state: in a salt it's usually smaller, and in an alloy it also counts how the atoms share the space.", "Our own script averages the atoms' charges, and gives any maximum of the density on a bond between two like atoms of a non-metal or metalloid to those atoms.", "Electrons between the atoms, as in an electride, count as an atom's unless the density has a maximum there."], "structure": {"cell": {"a": 4.014, "c": 10.015}, "sites": [["La", "2c", "1/3", "2/3", 0.25], ["Ni", "4f", "1/3", "2/3", 0.543], ["Si", "2a", 0, 0, 0]], "relaxed_in": "r²SCAN", "starting_structure": "a calculated one from the Open Quantum Materials Database"}, "values": {"mean_charges_e": {"La": 1.45, "Ni": -0.62, "Si": -0.21}, "mean_basin_volumes_Å3": {"La": 22.5, "Ni": 15.1, "Si": 17.2}}, "ground_state": {"method": "r²SCAN", "program": "our DFT code", "energy_above_hull_meV_per_atom": 12, "magnetic_order": "none"}, "notes_on_the_results": {"notes": ["The remaining notes are on the crystal's structure and ground state.", "The crystal lies 12 meV per atom above another structure of this formula, a measured one (COD 7245810) in space group R-3m."]}, "run_times": {"this_property": ["Our DFT code, r²SCAN single point with Bader charges (8 atoms, 720 k-points): 25 s on 4 vCPUs (AMD EPYC)."]}}